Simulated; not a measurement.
{"formula": "Hg2ZnTe3", "space_group": "Cc", "property": "quasiparticle band gap", "method": {"name": "G₀W₀ from HSE06, without phonons or spin–orbit coupling", "program": "dft", "known_error": "In our tests on six crystals whose gaps in r²SCAN are too narrow to start from, G₀W₀ from HSE06 without spin–orbit coupling was 0.1 to 0.5 eV wider than the measured gap."}, "notes": ["Spin–orbit coupling on Hg and Te can narrow the gap by tenths of an eV or more where their p or d states form a band edge, above all a degenerate one.", "The DFT code gives the quasiparticle levels, and our own scripts extrapolate them in plane waves and k-points and interpolate them onto a denser mesh of k-points."], "values": {"band_gap_eV": 0.81, "gap_type": "direct", "valence_top_at": "Γ", "conduction_bottom_at": "Γ", "least_direct_gap_eV": 0.81, "numerical_error_eV": 0.07, "quasiparticle_weight_at_valence_top": 0.75, "quasiparticle_weight_at_conduction_bottom": 0.77, "gap_between_the_same_states_in_HSE06_eV": 0.66, "gap_between_the_same_states_with_bare_exchange_eV": 5.4, "band_gap_with_spin_orbit_eV": null}, "structure": {"cell": {"a": 7.79, "b": 13.539, "c": 7.785, "beta": 109.25}, "sites": [["Hg", "4a", 0, 0.0847, 0], ["Hg", "4a", 0.0037, 0.2551, 0.4996], ["Zn", "4a", 0.0009, 0.42, 0.9984], ["Te", "4a", 0.1163, 0.4261, 0.3588], ["Te", "4a", 0.1212, 0.2603, 0.8824], ["Te", "4a", 0.1428, 0.0846, 0.3833]], "relaxed_in": "r²SCAN+rVV10", "starting_structure": "a calculated one from the Alexandria database"}, "ground_state": {"method": "r²SCAN+rVV10", "program": "dft", "energy_above_hull_meV_per_atom": 5, "band_gap_eV": 0.21, "band_gap_with_spin_orbit_eV": 0.0, "magnetic_order": "none"}, "notes_on_the_results": {"notes": ["On 20 k-points, with the screening and the empty bands cut off at 100 eV, G₀W₀'s gap is an unconverged 0.76 eV. Extrapolating the mesh, from 8 and 20 points, changes that by +0.05 eV. Extrapolating the basis, by runs with harder PAW files and cutoffs of up to 260 eV on a coarser mesh, and by a remainder that is fitted to higher cutoffs in small cells, changes it by 0.00 eV. The numerical error is about ±0.07 eV, mostly from the basis.", "The gap with spin–orbit coupling isn't given as a value. The coupling leaves r²SCAN with little or no gap. Adding its shifts all the same would leave 0.59 eV, which may be far out."]}, "run_times": {"this_property": ["G₀W₀@HSE06 quasiparticle energies with their ground state, 4 runs (12 atoms): from 23 s (1 k-point, 1,055 bands, 105 eV screening cutoff) to 78 s (1 k-point, 3,798 bands, 260 eV screening cutoff) on 16 vCPUs, summing to 3.0 min.", "G₀W₀@HSE06 quasiparticle energies with their ground state (12 atoms, 20 k-points, 980 bands, 100 eV screening cutoff): 92 s on 60 vCPUs (Intel Xeon).", "G₀W₀@HSE06 quasiparticle energies with their ground state (12 atoms, 1 k-point, 980 bands, 100 eV screening cutoff): 16 s on 4 vCPUs (AMD EPYC).", "r²SCAN+rVV10 single point with band energies, 2 runs (12 atoms, 4×4×4 k-mesh): 20 s (bands at 2 k-points) and 30 s (bands at 6 k-points) on 4 vCPUs.", "r²SCAN single point, 2 runs (12 atoms): 32 s (3×3×3 k-mesh) and 72 s (108 k-points) on 4 vCPUs (Intel Xeon).", "r²SCAN single point with band energies, 4 runs (12 atoms, 4×4×4 k-mesh): from 23 s (bands at 5 k-points) to 75 s (bands at 94 k-points) on 4 vCPUs, summing to 2.7 min.", "r²SCAN+SOC single point with band energies (12 atoms, 36 k-points, with a search for the band edges over many further k-points): 4 s on one H100 GPU.", "Together these used 2.7 vCPU-hours and 4 s of an H100."]}}